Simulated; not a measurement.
{"formula": "FeMoO4Cl", "space_group": "P4/nmm", "property": "electronic permittivity and Born charges", "method": {"name": "HSE06 perturbation theory, with the ions held, on the structure from r²SCAN+U (U = 2.5 eV on Fe and 2.7 eV on Mo), in its magnetic order and averaged over that order's domains", "program": "dft", "known_error": "In our tests of HSE06 on 15 magnetic insulators, beside four in which it gave no value or didn't finish, the electronic permittivity was typically 6% from the measured one, and no crystal's mean error was much over 10%, except in two compounds of Eu, whose values were 20 and 51% too high, but no tested crystal was made of layers or chains."}, "notes": ["The indices and the reflectance, at normal incidence, hold well below the gap and above the vibrations, and the polarisability is by Clausius and Mossotti's relation. A single permittivity is a mean over directions, and the single index and the reflectance follow from the mean electronic permittivity. The principal indices are listed lowest first, and the birefringence is their spread.", "Tensors have x along a and y in the plane of a and b, and a Born tensor is that of the atom at its site's listed position, with a row for each direction of the field.", "The structure's stability wasn't tested in HSE06.", "The remaining notes are on the crystal's structure and ground state.", "In our tests on oxides, the gap in r²SCAN with a U missed measured ones by 0.5 eV on average, and was about as often too wide as too narrow.", "r²SCAN+U can choose the wrong magnetic order, or give one to a crystal that really has none."], "values": {"electronic_permittivity": 3.89, "refractive_index": 1.97, "principal_refractive_indices": [1.931, 1.992, 1.992], "birefringence": 0.061, "reflectance_below_the_gap": 0.107, "electronic_polarisability_Å3_per_formula_unit": 13.9, "electronic_permittivity_tensor": [[3.97, 0, 0], [0, 3.97, 0], [0, 0, 3.73]], "born_charges_e": [{"site": "Fe", "mean": 4.74, "tensor": [[5.12, 0, 0], [0, 5.12, 0], [0, 0, 3.96]]}, {"site": "Mo", "mean": 5.06, "tensor": [[5.64, 0, 0], [0, 5.64, 0], [0, 0, 3.89]]}, {"site": "O", "mean": -2.15, "tensor": [[-0.87, 0, 0], [0, -4.21, 1.77], [0, 0.99, -1.37]]}, {"site": "Cl", "mean": -1.2, "tensor": [[-0.6, 0, 0], [0, -0.6, 0], [0, 0, -2.38]]}]}, "structure": {"origin_choice": 2, "cell": {"a": 6.712, "c": 5.276}, "sites": [["Fe", "2c", 0.25, 0.25, 0.2674], ["Mo", "2a", 0.75, 0.25, 0], ["O", "8i", 0.25, 0.5367, 0.1951], ["Cl", "2c", 0.25, 0.25, 0.6925]], "relaxed_in": "r²SCAN+U (U = 2.5 eV on Fe and 2.7 eV on Mo)", "starting_structure": "a measured one from the Crystallography Open Database"}, "ground_state": {"method": "r²SCAN+U", "program": "dft", "energy_above_hull_meV_per_atom": 0, "magnetic_order": "antiferromagnetic"}, "run_times": {"this_property": ["HSE06 single point (28 atoms, 2×2×2 k-mesh, spin-polarised): 63 s on 16 vCPUs (Intel Xeon).", "HSE06 DFPT permittivity and Born charges with their ground state (28 atoms, 2×2×2 k-mesh, further k-points of its own for the field's response, spin-polarised): 5.0 min on 32 vCPUs (Intel Xeon).", "Together these used 2.9 vCPU-hours."]}}